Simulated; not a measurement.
{"formula": "K2Hg3Ta2S8", "space_group": "C2", "property": "electric field gradients and quadrupole couplings", "method": {"name": "r²SCAN+rVV10", "program": "dft", "known_error": "These runs use's own PAW data, which differ from the ground state's."}, "notes": ["The gradients are for atoms at rest. Vzz is the tensor's principal value of largest size. A coupling is the size of eQVzz/h, for the isotope's tabulated quadrupole moment Q (Stone, IAEA, INDC(NDS)-0833, 2021). A site's number counts its element's sites in the structure's order.", "Spin–orbit coupling is left out, which can move the gradients at and beside Hg and Ta. In our tests it moved some heavy elements' by next to nothing, and Bi's in Bi₂Se₃ by over half.", "The remaining notes are on the crystal's structure and ground state.", "The gap in r²SCAN+rVV10 is typically 20 to 30% too narrow, by our tests."], "caution": "Some of these results are doubtful; see the notes after them.", "values": {"sites": {"K": {"Vzz_1e21_V_per_m2": 0.98, "asymmetry": 0.67, "isotope": "39K", "quadrupole_coupling_size_MHz": 1.43, "highest_NQR_line_MHz": 0.764}, "Hg1": {"Vzz_1e21_V_per_m2": 25.3, "asymmetry": 0.9, "Vzz_axis": "along c", "isotope": "201Hg", "quadrupole_coupling_size_MHz": 237, "highest_NQR_line_MHz": 133}, "Hg2": {"Vzz_1e21_V_per_m2": 29.1, "asymmetry": 0.39, "Vzz_axis": "along a", "isotope": "201Hg", "quadrupole_coupling_size_MHz": 272, "highest_NQR_line_MHz": 139}, "Hg3": {"Vzz_1e21_V_per_m2": -27.0, "asymmetry": 0.16, "Vzz_axis": "at 24° to its shortest bond (to S)", "isotope": "201Hg", "quadrupole_coupling_size_MHz": 252, "highest_NQR_line_MHz": 127}, "Ta": {"Vzz_1e21_V_per_m2": 3.96, "asymmetry": 0.75, "isotope": "181Ta", "quadrupole_coupling_size_MHz": 303, "highest_NQR_line_MHz": 61.1}, "S1": {"Vzz_1e21_V_per_m2": 6.27, "asymmetry": 0.1, "isotope": "33S", "quadrupole_coupling_size_MHz": 10.5, "highest_NQR_line_MHz": 5.27}, "S2": {"Vzz_1e21_V_per_m2": 6.53, "asymmetry": 0.3, "isotope": "33S", "quadrupole_coupling_size_MHz": 11.0, "highest_NQR_line_MHz": 5.57}, "S3": {"Vzz_1e21_V_per_m2": 5.77, "asymmetry": 0.31, "isotope": "33S", "quadrupole_coupling_size_MHz": 9.68, "highest_NQR_line_MHz": 4.92}, "S4": {"Vzz_1e21_V_per_m2": 10.6, "asymmetry": 0.21, "isotope": "33S", "quadrupole_coupling_size_MHz": 17.8, "highest_NQR_line_MHz": 8.96}}}, "structure": {"cell": {"a": 10.066, "b": 8.163, "c": 10.116, "beta": 105.17}, "sites": [["K", "4c", 0.2178, 0, 0.7313], ["Hg", "2a", 0, 0.3406, 0], ["Hg", "2a", 0, 0.6667, 0], ["Hg", "2b", 0, 0.5499, 0.5], ["Ta", "4c", 0.2443, 0.996, 0.2529], ["S", "4c", 0.0602, 0.8284, 0.2301], ["S", "4c", 0.0582, 0.347, 0.7188], ["S", "4c", 0.2176, 0.1453, 0.0583], ["S", "4c", 0.2381, 0.6662, 0.5604]], "relaxed_in": "r²SCAN+rVV10", "starting_structure": "a calculated one from the Open Quantum Materials Database"}, "ground_state": {"method": "r²SCAN+rVV10", "program": "dft", "energy_above_hull_meV_per_atom": 72, "magnetic_order": "none"}, "notes_on_the_results": {"notes": ["We haven't compared a gradient at Hg1, Hg2 and Hg3 with measurement, so the known error doesn't cover it.", "Where the asymmetry is near 1, Vzz's sign and axis say little.", "The remaining notes are on the crystal's structure and ground state.", "The crystal's relaxation moved far from the starting structure."]}, "run_times": {"this_property": ["r²SCAN+rVV10 single point with electric field gradients (15 atoms, 108 k-points): 39 s on 4 vCPUs (Intel Xeon)."]}}